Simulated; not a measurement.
{"formula": "In3AlAs4", "space_group": "P-43m", "property": "point defect", "of": {"defect": "Mg on Al's site"}, "method": {"name": "HSE06 supercell at one k-point, with the atoms relaxed from where r²SCAN+rVV10 left them after a search in PBEsol, and corrected for its size, with r²SCAN+rVV10's changes of energy in a larger supercell of 96 atoms", "program": "VASP 6.6.1, with our DFT code for the band gap and the permittivities, and pydefect 0.10.1 for the correction", "known_error": "Only two deep acceptors' levels were checked, which were 0.06 and 0.13 eV deeper than measured; those tests had no larger supercell and no relaxation in the hybrid."}, "notes": ["Charges from +1 to −1 were calculated, in a supercell of 48 atoms whose images lie 10.3 Å apart. There, at one mean-value k-point, away from Γ, VASP relaxed six defect structures with PBEsol, and then, with r²SCAN+rVV10, the best at each charge that the defect held. A relaxation stops, often at its first step in the second functional, once it is predicted to gain under 4 meV more in the first or 8 meV in the second, and that gain is counted. One that runs out of steps may have up to 50 meV left. The size correction (after Kumagai and Oba) uses a static permittivity of 13.6.", "Only the nearest neighbours are listed, so longer bonds may be left out.", "A shallow level's depth isn't the hybrid's own, since the model takes its mass and permittivity from the study in r²SCAN."], "caution": "Some of these results are doubtful; see the notes after them.", "values": {"host_band_gap_eV": 1.03, "stable_charges": [0, -1], "transition_levels": [{"charges": "0/-1", "above_valence_band_eV": 0.04, "below_conduction_band_eV": 0.99, "kind": "shallow acceptor"}]}, "structure": {"cell": {"a": 5.972}, "sites": [["In", "3c", 0, 0.5, 0.5], ["Al", "1a", 0, 0, 0], ["As", "4e", 0.2391, 0.2391, 0.2391]], "relaxed_in": "r²SCAN+rVV10", "starting_structure": "an ordered model of a disordered alloy, made by putting other elements into a structure from the Materials Project or the Crystallography Open Database and relaxing it with the learned potential PET-OMat"}, "ground_state": {"method": "r²SCAN+rVV10", "program": "our DFT code", "energy_above_hull_meV_per_atom": 8, "magnetic_order": "none"}, "notes_on_the_results": {"notes": ["VASP then relaxed the perfect cell and two of the defect's structures in HSE06, on the same lattice but without dispersion forces. The perfect cell's atoms hardly moved. The valence-band top is the perfect cell's highest level, moved by r²SCAN's step from its k-point to the true top, and the gap of 1.0 eV is HSE06's by our DFT code.", "With r²SCAN+rVV10, VASP also relaxed the states that are stable or nearly so in a larger supercell, of 96 atoms whose images lie 14.6 Å apart, and corrected them likewise. That changed their energies by +0.02 eV at −1. HSE06 wasn't run in that cell, and its energies at those charges are given the same changes.", "As the Fermi level rises through the gap, the defect's charge goes from 0 to −1. (0/−1) is shallow: no deeper state of its hole was found, and a hydrogen-like model with a calculated band mass of 0.59 free-electron masses binds it by roughly 0.044 eV. No positive state was found to be stable in the gap.", "Counting from the valence-band top, the study from r²SCAN+rVV10's energies, in the same gap, has (0/−1) shallow, about 0.044 eV from the valence-band top by a hydrogen-like model.", "At a charge of −1, it has 4 As at 2.58 Å, where Al had 4 As at 2.47 Å.", "In HSE06 some of the charge is in a band at a charge of 0, so that state is left out.", "The defect's own relaxation in HSE06 gained 0.00 eV at −1.", "These further numbers aren't settled. A state at a charge of 0 isn't counted, since some of the charge is in a band. If it is counted, then by HSE06's own states, at 0 and −1, (0/−1) lies 0.16 eV inside the valence band. The energy of so spread a hole depends on the cell. At its one k-point, the perfect crystal's highest filled level lies 0.46 eV below the valence-band top, and the hole gains up to 0.10 eV by exchange with itself.", "The remaining notes are on the crystal's structure and ground state.", "At its size, the gap in r²SCAN+rVV10 is typically 20 to 40% too narrow, by our tests, and can be under half the real one."]}, "run_times": {"this_property": ["Our DFT code, r²SCAN single point, 2 runs (8 atoms): 5 s (54 k-points) and 7 s (256 k-points) on 4 vCPUs (AMD EPYC).", "Our DFT code, r²SCAN single point with band energies, 3 runs (8 atoms): from 3 s (5×5×5 k-mesh, bands at 4 k-points) to 12 s (108 k-points, bands at 51 k-points) on 4 vCPUs (AMD EPYC), summing to 20 s.", "Our DFT code, HSE06 single point (8 atoms, 5×5×5 k-mesh): 27 s on 16 vCPUs (AMD EPYC).", "Our DFT code, r²SCAN DFPT Γ-point phonons, permittivity and Born charges with their ground state (8 atoms, 256 k-points, 256-point k-mesh for the density and further k-points of its own for the field's response): 51 s on 16 vCPUs (AMD EPYC).", "pydefect, finite-size charge corrections, 7 runs: 1 to 3 s each on 4 vCPUs (AMD EPYC), summing to 14 s.", "Its runs, timed or not, include those on the perfect crystal, and the semilocal search for the defect's structures."]}}